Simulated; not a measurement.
{"formula": "Ba3V2O8", "space_group": "R-3m", "property": "a first look at the phonon spectrum and its stability", "method": {"name": "harmonic phonons in a learned potential, starting from the crystal as relaxed in r²SCAN", "program": "the learned potential PET-OMAD", "settings": {"potential": "PET-OMAD"}, "run_in": "PET-OMAD", "by_quantity": ["standard entropy: PET-OMAD, harmonic, on a structure that the potential relaxed and DFT didn't, at 298 K", "heat capacity: PET-OMAD, harmonic, at constant volume, on a structure that the potential relaxed and DFT didn't, at 298 K", "highest phonon at Γ without LO–TO splitting: PET-OMAD, harmonic, on a structure that the potential relaxed and DFT didn't"], "in_general": "The potential, and not DFT, relaxes the crystal. Force constants come from moving each atom in a supercell. A potential has no electric fields or spins, so the LO–TO splitting is missing. In PET-MAD, 14 of 217 non-magnetic crystals known at room temperature have imaginary modes, and nine in ten of the stable ones' entropies lie within 8% of measured ones (CRC Handbook; Robie and Hemingway, 1995). The potential gives the forces, and no DFT is run. Our own scripts relax the crystal, and find the force constants and frequencies at the calculated wavevectors. phonopy interpolates, and the scripts sum over its modes."}, "notes": ["Dispersion: every mode's frequency in cm⁻¹ along three lines from Γ, in the reciprocal axes of the conventional cell, up to the wave that doubles the primitive cell. A point with * is interpolated."], "structure": {"cell": {"a": 5.79, "c": 21.344}, "sites": [["Ba", "3a", 0, 0, 0], ["Ba", "6c", 0, 0, 0.2051], ["V", "6c", 0, 0, 0.4072], ["O", "6c", 0, 0, 0.3276], ["O", "18h", 0.161, 0.839, 0.5657]], "relaxed_in": "r²SCAN", "starting_structure": "a measured one from the Crystallography Open Database"}, "values": {"has_no_imaginary_phonon_by_a_learned_potential": true, "lowest_optical_phonon_at_Γ_(negative_if_imaginary)_by_a_learned_potential_in_cm⁻¹": 32, "highest_phonon_at_Γ_without_the_LO_shift_by_a_learned_potential_in_cm⁻¹": 845, "lowest_phonon_among_the_waves_that_double_the_cell_(negative_if_imaginary)_by_a_learned_potential_in_cm⁻¹": 15, "most_imaginary_phonon_(negative_or_0_if_there_is_none)_by_a_learned_potential_in_cm⁻¹": 0, "top_of_the_phonon_spectrum_by_a_learned_potential_in_cm⁻¹": 915, "mean_phonon_frequency_by_a_learned_potential_in_cm⁻¹": 318, "ratio_of_the_lowest_phonon_gap's_upper_edge_to_its_lower_(1_if_there_is_no_gap)_by_a_learned_potential": 1.42, "zero-point_energy_by_a_learned_potential_in_meV_per_atom": 59.1, "vibrational_entropy_at_298_K_by_a_learned_potential_in_J/(K·mol_of_atoms)": 27.2, "harmonic_heat_capacity_at_298_K_by_a_learned_potential_in_J/(K·mol_of_atoms)": 19.8}, "notes_on_the_results": {"notes": ["Harmonic phonons in the learned potential PET-OMAD, which learned PBEsol, from moving each atom in a supercell at least 11 Å across. The potential itself relaxed the crystal, to 15.58 Å³ per atom, and every value here is for that structure, which DFT didn't relax. The potential has no electric fields, so a polar insulator's LO–TO splitting is missing, and the top of its spectrum may be too low.", "Stability: no mode is imaginary at the wavevectors that were calculated, and the interpolation finds none between them, though it can miss a weak instability to a uniform strain.", "At Γ the optical modes are at 32 (×2), 88, 97 (×2), 97 (×2), 105, 106, 117 (×2), 133, 155 (×2), 161 (×3), 176, 313 (×2), 330 (×2), 341 (×2), 360, 361 (×2), 403, 777 (×2), 781 (×2), 802, 827, 833 and 845 cm⁻¹. The whole spectrum's top is 915 cm⁻¹.", "On the zone's boundary, where a wave doubles the cell, the lowest mode at each point is 15 cm⁻¹ at q = (0, 1/2, 1), 16 cm⁻¹ at q = (1/2, 0, 1/2) and 19 cm⁻¹ at q = (0, 0, 3/2). The softest has 81% of its kinetic energy on Ba and 19% on O, and moves the atoms mostly perpendicular to c. Ba moves furthest. Here q is in the reciprocal axes of the conventional cell.", "Branches, with each element's share of their kinetic energy: 21 from 0 to 211 cm⁻¹ (45% O, 43% Ba, 13% V); 10 from 299 to 403 cm⁻¹ (87% O, 13% V); 8 from 773 to 915 cm⁻¹ (74% O, 26% V). The widest gap between them spans 370 cm⁻¹. The lowest gap runs from 211 to 299 cm⁻¹, and the frequency of its upper edge is 1.42 times that of its lower edge.", "The mean frequency is 318 cm⁻¹. By element it is 90 for Ba, 411 for V and 380 for O. At 298 K the root-mean-square displacement along one axis, averaged over all directions, is 0.130 Å for Ba, 0.081 Å for V and 0.151 Å for O.", "The zero-point energy is 59.1 meV per atom, and the vibrational free energy, with it, is 15 meV per atom at 298 K, −96 at 600 K and −299 at 1000 K. At 298 K the entropy is 27.2 and the heat capacity at constant volume 19.8 J/(K·mol of atoms), which is 79% of 3R. These leave out anharmonicity, thermal expansion and any part of the electrons or spins.", "Along (ζ, 0, 0), ζ = 0: 0 (×3), 32 (×2), 88, 97 (×2), 97 (×2), 105, 106, 117 (×2), 133, 155 (×2), 161 (×3), 176, 313 (×2), 330 (×2), 341 (×2), 360, 361 (×2), 403, 777 (×2), 781 (×2), 802, 827, 833, 845; ζ = 3/4*: 18, 50, 56, 57, 68, 86, 94, 95, 102, 106, 113, 127, 132, 132, 133, 152, 162, 166, 167, 183, 197, 310, 315, 329, 334, 338, 349, 354, 363, 378, 389, 773, 782, 785, 798, 822, 826, 838, 884; ζ = 3/2: 15, 57, 59, 69, 72, 81, 84, 100, 110, 115, 123, 127, 134, 140, 152, 154, 174, 174, 180, 185, 208, 306, 318, 327, 333, 335, 344, 352, 355, 369, 388, 775, 779, 793, 808, 826, 826, 848, 860.", "Along (ζ, ζ, 0), ζ = 0: as above; ζ = 1/3*: 36, 38, 63, 77, 78, 86, 94, 100, 112, 113, 118, 128, 128, 148, 159, 165, 171, 175, 180, 189, 192, 304, 319, 328, 334, 337, 345, 348, 359, 370, 385, 774, 776, 804, 808, 822, 836, 840, 856; ζ = 1/2: 15, 57, 59, 69, 72, 81, 84, 100, 110, 115, 123, 127, 134, 140, 152, 154, 174, 174, 180, 185, 208, 306, 318, 327, 333, 335, 344, 352, 355, 369, 388, 775, 779, 793, 808, 826, 826, 848, 860.", "Along (0, 0, ζ), ζ = 0: as above; ζ = 3/4*: 25 (×2), 31 (×2), 65, 83 (×2), 87, 99 (×2), 105, 108, 121 (×2), 135, 150 (×2), 163 (×2), 176, 192, 314 (×2), 332 (×2), 341 (×2), 361 (×2), 374, 399, 775 (×2), 783 (×2), 819, 823, 831, 885; ζ = 3/2: 19 (×2), 53 (×2), 65 (×2), 86, 98, 99 (×2), 106, 113, 123 (×2), 126, 146 (×2), 163 (×2), 183, 211, 316 (×2), 333 (×2), 342 (×2), 360 (×2), 388, 398, 773 (×2), 785 (×2), 825, 825, 840, 915."]}, "run_times": {"this_calculation": ["The learned potential PET-OMAD, relaxation, and finite-displacement phonons in a supercell (104 atoms, 78 displacements): 30 s on 4 vCPUs (AMD EPYC).", "phonopy, phonon spectrum and thermal properties from given force constants (13 atoms): 2 s on 4 vCPUs (AMD EPYC).", "phonopy, phonon dispersion from given force constants (13 atoms): 2 s on 4 vCPUs (AMD EPYC).", "Together these used 2.3 vCPU-minutes."]}}